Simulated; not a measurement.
{"formula": "LaNi2Ga2", "space_group": "Fddd", "property": "orbital make-up of the electronic states", "method": {"name": "r²SCAN, with Löwdin's projections of the states", "program": "our DFT code", "known_error": "In our tests on 61 crystals, our DFT code and VASP agreed within 0.05 eV on a centre and 1 point on a share nine times in ten, but another choice of orbitals often changes a share by 10 to 60% of itself, and typically moves a centre by 0.1 eV, or by 0.3 for an early metal's d and 0.7 for a metal's p."}, "notes": ["Our DFT code projects the states on free atoms' orbitals, made orthogonal by Löwdin's method, and our own script averages over energy, so counts and shares are approximate.", "A shell's centre is the mean energy of the middle 80% of its filled states, over all its element's atoms, and its marks are the means around their 10% and 90% points. Its count includes its share of the bonds, so a formally empty shell has one too.", "Energies are from the Fermi level, and states are counted down to −12 eV, or −17 for La 5d, Ga 4s and Ga 4p. A shell may have gaps between its marks, so its centre is a mean and needn't be a level. Weight in a distant band can pull a mark far out, and the centre too.", "Densities of states are of both spins, and are converged to about 5%, except beside narrow peaks and in dips. Those at the Fermi level are averaged over about 0.1 eV, so beside a steep edge they take in its tail.", "The rest of the states lies in shells that aren't named, such as most elements' outer s, or in no orbital, as between the atoms. Most metals' empty p shells aren't projected on, so their neighbours' counts and shares take in part of that weight.", "The d shell of La is wide enough to take in part of the neighbours' states, so its weight in the filled states and at the Fermi level can be too high.", "The f shell of La is empty in the free atom, so its count is mixed in from other states, and its weight in the filled states and at the Fermi level depends much on the projection."], "caution": "The crystal's structure or ground state is in some doubt; see the notes after the results.", "structure": {"origin_choice": 2, "cell": {"a": 5.237, "b": 10.53, "c": 12.843}, "sites": [["La", "8a", 0.125, 0.125, 0.125], ["Ni", "16g", 0.125, 0.125, 0.5227], ["Ga", "16f", 0.125, 0.4336, 0.125]], "relaxed_in": "r²SCAN", "starting_structure": "a calculated one from the Alexandria database"}, "values": {"filled_shells": {"La 5d": {"electrons_per_atom": 2.2, "centre_eV": -2.62, "lower_mark_eV": -6.9, "upper_mark_eV": -0.3}, "La 4f": {"electrons_per_atom": 0.2, "centre_eV": -1.83, "lower_mark_eV": -4.2, "upper_mark_eV": -0.3}, "Ni 3d": {"electrons_per_atom": 8.9, "centre_eV": -1.96, "lower_mark_eV": -3.0, "upper_mark_eV": -1.0}, "Ga 4s": {"electrons_per_atom": 1.2, "centre_eV": -6.77, "lower_mark_eV": -8.5, "upper_mark_eV": -3.1}, "Ga 4p": {"electrons_per_atom": 2.3, "centre_eV": -2.78, "lower_mark_eV": -6.2, "upper_mark_eV": -0.5}}, "states_at_the_fermi_level_per_eV_per_atom": 0.7, "mean_states_per_eV_per_atom_in_ranges_from_the_fermi_level": {"−1.5 to 0 eV": 0.83, "−0.3 to 0 eV": 0.8, "0 to 0.3 eV": 0.67, "0 to 1.5 eV": 0.53}, "shares_at_the_fermi_level_percent": {"Ni 3d": 35, "Ga 4p": 28, "La 5d": 25, "La 4f": 2, "Ga 4s": 2, "the rest": 6}, "states_at_the_fermi_level_per_eV_per_atom_of_its_element": {"La 5d": 0.88, "La 4f": 0.087, "Ni 3d": 0.61, "Ga 4s": 0.043, "Ga 4p": 0.49}}, "ground_state": {"method": "r²SCAN", "program": "our DFT code", "energy_above_hull_meV_per_atom": 20, "magnetic_order": "none"}, "notes_on_the_results": {"notes": ["Within 1.5 eV of the Fermi level the density of states, per eV and atom and averaged over about 0.1 eV, is highest (2.19) at the lower end of that range. Within 1.5 eV of the Fermi level it is lowest (0.24) at −0.90 eV.", "The remaining notes are on the crystal's structure and ground state.", "Another structure of this formula, one built by analogy with a form of LaPd₂Ga₂, in space group P4/nmm, lies 10 meV per atom below the crystal."]}, "run_times": {"this_property": ["Our DFT code, r²SCAN single point with density of states (10 atoms, 8×8×8 k-mesh, 15×15×15 k-mesh for the density of states): 38 s on 16 vCPUs (AMD EPYC)."]}}